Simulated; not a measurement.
{"formula": "CeFe3(BO3)4", "space_group": "R32", "property": "orbital make-up of the electronic states", "method": {"name": "r²SCAN+U (U = 1 eV on Ce and 2.5 eV on Fe), with Löwdin's projections of the states", "program": "dft", "known_error": "We haven't tested it with a U on an f shell, and without a U another choice of orbitals often changes a share by 10 to 60% of itself, and typically moves a centre by 0.1 eV, or by 0.3 for an early metal's d and 0.7 for a metal's p."}, "notes": ["The DFT code projects the states on free atoms' orbitals, made orthogonal by Löwdin's method, and our own script averages over energy, so counts and shares are approximate.", "A shell's centre is the mean energy of the middle 80% of its filled states, over all its element's atoms, and its marks are the means around their 10% and 90% points. Its count includes its share of the bonds, so a formally empty shell has one too.", "What a shell has below the lowest energy that is counted, as in the 2s bands of N, O and F, is left out, so its count can be short.", "Energies are from the valence-band top, and states are counted down to −12 eV. A shell may have gaps between its marks, so its centre is a mean and needn't be a level. Weight in a distant band can pull a mark far out, and the centre too.", "The U lowers the filled states of the shell that it acts on and raises the empty ones, so these figures depend on its size.", "The shares of the highest filled and the lowest empty state are means over any states that are degenerate with them. Those within 0.3 eV can differ, since a flatter band nearby can outweigh that state.", "The rest of the states lies in shells that aren't named, such as most elements' outer s, or in no orbital, as between the atoms. Most metals' empty p shells aren't projected on, so their neighbours' counts and shares take in part of that weight.", "The d shell of Ce is wide enough to take in part of the neighbours' states, so its weight in the filled states can be too high.", "These states are calculated without spin–orbit coupling, which would split Ce 4f.", "The remaining notes are on the crystal's structure and ground state.", "In our tests on oxides, the gap in r²SCAN with a U missed measured ones by 0.5 eV on average, and was about as often too wide as too narrow.", "r²SCAN+U can choose the wrong magnetic order, or give one to a crystal that really has none."], "caution": "The crystal's structure or ground state is in some doubt; see the notes after the results.", "values": {"filled_shells": {"Ce 5d": {"electrons_per_atom": 1.1, "centre_eV": -5.26, "lower_mark_eV": -8.1, "upper_mark_eV": -3.2}, "Ce 4f": {"electrons_per_atom": 1.2, "centre_eV": -0.26, "lower_mark_eV": -3.7, "upper_mark_eV": 0.0}, "Fe 3d": {"electrons_per_atom": 5.6, "centre_eV": -7.73, "lower_mark_eV": -9.4, "upper_mark_eV": -3.8}, "B 2p": {"electrons_per_atom": 1.0, "centre_eV": -6.62, "lower_mark_eV": -8.6, "upper_mark_eV": -4.5}, "O 2p": {"electrons_per_atom": 5.0, "centre_eV": -5.02, "lower_mark_eV": -8.5, "upper_mark_eV": -2.7}}, "shares_within_0.3_eV_of_the_valence_band_top_percent": {"Ce 4f": 98, "Fe 3d": 1, "O 2p": 1}, "shares_within_0.3_eV_of_the_conduction_band_bottom_percent": {"Fe 3d": 91, "O 2p": 6, "B 2p": 1, "the rest": 1}, "shares_of_the_highest_filled_state_percent": {"Ce 4f": 98, "O 2p": 1, "Fe 3d": 1}, "shares_of_the_lowest_empty_state_percent": {"Fe 3d": 92, "O 2p": 4, "B 2p": 2, "Ce 5d": 1, "the rest": 1}}, "structure": {"cell": {"a": 9.626, "c": 7.667}, "sites": [["Ce", "3a", 0, 0, 0], ["Fe", "9d", 0.5504, 0, 0], ["B", "3b", 0, 0, 0.5], ["B", "9e", 0.4464, 0, 0.5], ["O", "9e", 0.5897, 0, 0.5], ["O", "9e", 0.8564, 0, 0.5], ["O", "18f", 0.0257, 0.2154, 0.1865]], "relaxed_in": "r²SCAN+U (U = 1 eV on Ce and 2.5 eV on Fe)", "starting_structure": "a calculated one from the Alexandria database"}, "ground_state": {"method": "r²SCAN+U", "program": "dft", "energy_above_hull_meV_per_atom": 11, "magnetic_order": "antiferromagnetic"}, "notes_on_the_results": {"notes": ["The remaining notes are on the crystal's structure and ground state.", "The electrons with a U may settle in several states, and this is the lowest that a search found in this cell."]}, "run_times": {"this_property": ["r²SCAN+U single point with density of states (40 atoms, 4×4×4 k-mesh, 8×8×8 k-mesh for the density of states, spin-polarised): 84 s on 16 vCPUs (AMD EPYC)."]}}